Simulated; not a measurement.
{"formula": "V8Ga41", "space_group": "R-3", "property": "relaxed structure and formation energy", "method": {"name": "r²SCAN", "program": "dft", "known_error": "On alloys and other crystals with few anions or none in our tests, it missed measured formation enthalpies by 0.05 eV per atom and volumes by 1.5% on average."}, "notes": ["A learned potential took the relaxation's first steps, and DFT finished it. No distortion of lower symmetry was looked for, except any that an order of spins or orbitals brings, so the crystal may be unstable against one.", "The hull is built from a list of measured and predicted phases of these elements, in the same method. Most of those were relaxed by a learned potential and then loosely by DFT, which in a few left the potential's cell as it was.", "In our tests the cohesive energies of 22 transition metals missed by 0.4 eV per atom on average, and a compound carries its elements' errors in proportion.", "The states at the Fermi level are averaged over about 0.1 eV.", "A label such as V1 counts that element's sites, in the structure's order.", "The formation energy is relative to bcc V and α-Ga.", "Our list of phases has no other structure of this formula, so none was compared."], "values": {"formation_energy_eV_per_atom": -0.173, "energy_above_hull_meV_per_atom": 1, "cohesive_energy_eV_per_atom": 3.31, "band_gap_eV": 0.0, "states_at_fermi_level_per_eV_per_atom": 0.26, "unenhanced_sommerfeld_coefficient_mJ_per_K2_per_mol_of_atoms": 0.62, "density_g_per_cm3": 6.64, "volume_Å3_per_atom": 16.68, "magnetic_order": "none", "dimensions_of_bonding": 3, "is_polar": false, "nearest_neighbours_Å": {"V–Ga": 2.5, "Ga–Ga": 2.69}, "neighbours": {"V1": "10 Ga at 2.50 to 2.77 Å", "V2": "10 Ga at 2.50 to 2.73 Å", "Ga1": "12 Ga (6 at 2.91 and 6 at 2.94 Å) [cuboctahedron]", "Ga2": "2 V at 2.74 Å and 6 Ga at 2.82 Å", "Ga3 and Ga6": "2 V at 2.50 to 2.51 Å and 8 Ga at 2.73 to 3.13 Å", "Ga4": "2 V at 2.56 and 2.57 Å and 8 Ga at 2.72 to 3.22 Å", "Ga5": "2 V at 2.73 and 2.77 Å and 10 Ga at 2.76 to 3.13 Å", "Ga7": "2 V at 2.50 and 2.52 Å and 8 Ga (6 at 2.69 to 2.96 and 2 at 3.34 to 3.35 Å)", "Ga8": "2 V at 2.55 and 2.58 Å and 7 Ga at 2.69 to 2.88 Å", "Ga9": "2 V at 2.64 and 2.68 Å and 11 Ga at 2.74 to 3.34 Å"}, "lowest_mixture_of_other_formulas": [{"formula": "V2Ga5", "space_group": "P4/mbm", "share_of_atoms": 0.571, "formation_energy_eV_per_atom": -0.305, "structure_is_from": "the Materials Project"}, {"formula": "Ga", "share_of_atoms": 0.429}], "energy_above_that_mixture_meV_per_atom": 1}, "measured": ["Measured at an unlisted temperature: a = 13.935 Å and c = 14.883 Å (Viklund et al., Chemistry - A European Journal 7, 5143, 2001; COD 1536078). The relaxed volume is 2.1% smaller. In the measured cell, the relaxed fractional coordinates put every atom within 0.04 Å of its measured place.", "Measured: density 6.49 g/cm³ (single crystal).", "Measured: volume 17.03 Å³/atom (diffraction)."], "structure": {"cell": {"a": 13.841, "c": 14.775}, "sites": [["V", "6c", 0, 0, 0.3149], ["V", "18f", 0.014, 0.3103, 0.0988], ["Ga", "3a", 0, 0, 0], ["Ga", "3b", 0, 0, 0.5], ["Ga", "9d", 0.5, 0, 0.5], ["Ga", "18f", 0.0001, 0.8183, 0.2832], ["Ga", "18f", 0.0074, 0.1231, 0.1645], ["Ga", "18f", 0.0082, 0.3211, 0.2673], ["Ga", "18f", 0.0124, 0.8427, 0.6134], ["Ga", "18f", 0.0126, 0.4838, 0.1605], ["Ga", "18f", 0.091, 0.5547, 0.6698]], "relaxed_in": "r²SCAN", "before_relaxation": {"source": "a measured one from the Crystallography Open Database", "space_group": "R-3", "cell": {"a": 13.935, "c": 14.883}, "sites": [["V", "6c", 0, 0, 0.3138], ["V", "18f", 0.0145, 0.3098, 0.0988], ["Ga", "3a", 0, 0, 0], ["Ga", "3b", 0, 0, 0.5], ["Ga", "9d", 0.5, 0, 0.5], ["Ga", "18f", 0.0005, 0.8178, 0.2846], ["Ga", "18f", 0.0081, 0.1236, 0.1649], ["Ga", "18f", 0.0092, 0.3195, 0.2672], ["Ga", "18f", 0.0132, 0.8433, 0.6137], ["Ga", "18f", 0.0145, 0.484, 0.1604], ["Ga", "18f", 0.0906, 0.5553, 0.6705]]}}, "notes_on_the_results": {"notes": ["The relaxed crystal is itself among the listed phases, one from the Materials Project, and the Materials Project or the COD lists a sample in its space group.", "No lower state came from starting with parallel or opposed spins."]}, "run_times": {"relaxation_and_ground_state": ["The learned potential PET-OMat, first guess at the structure, which DFT may not use (49 atoms): 10 s on 4 vCPUs (AMD EPYC).", "r²SCAN single point, 11 runs: from 29 s (49 atoms, 54 k-points, light settings) to 2.4 h (98 atoms, 32 k-points, spin-polarised, light settings) on 16 vCPUs, summing to 3.2 h.", "r²SCAN relaxation, 2 runs (49 atoms): 5.4 min (128 k-points, 3 steps) and 9.8 min (54 k-points, 9 steps) on 16 vCPUs (AMD EPYC).", "r²SCAN single point with band energies (49 atoms, 54 k-points, bands at 70 k-points): 3.2 min on 16 vCPUs (Intel Xeon).", "Together these used 55 vCPU-hours."]}}